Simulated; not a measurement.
{"material": "HfO2 with Y on 6.25% of the cation sites, Ti on 3.12% of the cation sites and compensating vacancies on 1.56% of the O sites, stress-free", "wanted": "its permittivity, stiffness and piezoelectric constants", "series": ["Fluorite oxides with 2 Y on cation sites, 1 Ti on cation sites and 1 anion vacancy, in a cell of 32 formula units, stress-free: the host changes", "HfO2 with 2 X on cation sites, 1 Ti on cation sites and 1 anion vacancy, in a cell of 32 formula units, stress-free: the element X changes", "HfO2 with 2 Y on cation sites, 1 X on cation sites and 1 anion vacancy, in a cell of 32 formula units, stress-free: the element X changes", "HfO2 with 2n Y on cation sites, n Ti on cation sites and n anion vacancies, in a cell of 32 formula units, stress-free: the number n changes"], "method": "Plane-wave PAW DFT in our DFT code, at 0 K, in a neutral periodic cell of 32 formula units, Hf29Y2TiO63, with a smooth cutoff centred at 570 eV (510 in HSE06). Structures were searched with the learned potential PET-MAD, and relaxed on the forces of r²SCAN+rVV10. The cations are in one fixed quasi-random arrangement. Vacancies and guest anions are on the lowest sites that a search of each stress-free phase found. The search for the tetragonal phase leans against forms in which Hf and Zr lose their eighth bond, so such a form can lie lower. The cell's edges are relaxed and its angles held, but for the monoclinic one. Values in r²SCAN, PBEsol, LDA and HSE06 are each relaxed again in that functional, on its own lattice. Gaps are between the last filled and the first empty level on four k-points that include Γ, after a search for lower electronic states. Optical permittivities and Born charges are by perturbation theory, on k-points that our DFT code refines. The ions' harmonic response, the stiffness and the Berry phases are by finite differences on the k-point (¼, ¼, ¼), and in HSE06 on those four points.", "definitions": "Permittivities are relative and at fixed strain, stiffnesses are at fixed field, and piezoelectric constants are the proper ones. All are those of one domain, with no part from moving walls, hopping defects or a change of phase. Axes 1, 2 and 3 are x, y and z, which lie along or near each cell's a, b and c. In the polar phase a is the long axis, and c points along the polarisation as counted from the fluorite structure. The tetragonal phase has a cell like the fluorite's, and its fourfold axis is that of its largest shift, which is usually a. d33f is along c, with the plane across it clamped. A mean is a third of the trace. The effective polar frequency is that at which one vibration with all the Born charges' strength would give the ions' part of the permittivity. The shifts are means along axis 3, for a field or a strain along it, and linearity is tested only there. Coordinations are Hoppe's effective ones.", "known_errors": ["Mean errors of r²SCAN+rVV10 against measurements at room temperature, with marks that were set beforehand: monoclinic and polar fluorites' static permittivity, 17% on 4 values (mark 25%); bulk yttria-stabilised zirconia's static permittivity, 21% on 4 values (mark 20%) and 44% on 1 change with doping, which misses; doped tetragonal and cubic films' static permittivity, 41% on 6 values (mark 25%), which misses; yttria-stabilised zirconia's optical permittivity, 9% on 1 value (mark 10%).", "For HfO2 and its alloys alone, the sizes were off by these amounts: static permittivity −31 to +145% (8 values).", "For ZrO2 and its alloys alone, the sizes were off by these amounts: static permittivity −11 to +27% (6 values); optical permittivity +9% (1 value).", "Laboratories differ by up to about half on these permittivities. Stiffnesses, piezoelectric constants, strained films and uncompensated vacancies weren't checked against measurements.", "Against denser k-meshes, in one or two doped cells, the semilocal permittivities, stiffnesses and e33 moved by 0.2% at most, and the shears' e by under 2%, but the one k-point splits tetragonal HfO2's two equal principal values by up to 6%.", "In 16 polar cells VASP, along our DFT code's patterns of shifts, differed on average by 2.9% in the ions' part of ε33, 3.7% in e33 and 0.6% in C33.", "In 3 doped hafnias, the standard deviation between two or three quasi-random arrangements was 0 to 2% in the monoclinic phase's mean static permittivity, 1 to 5% in the polar one's, 18 to 39% in the tetragonal one's and 7 to 43% in e33.", "In 5 doped zirconias, the standard deviation between two or three quasi-random arrangements was 0 to 1% in the monoclinic phase's mean static permittivity, 1 to 10% in the polar one's, 2 to 7% in the tetragonal one's and 3 to 32% in e33."], "doubts": ["Some of these results are doubtful; see the notes after them."], "phases": {"polar orthorhombic (Pca2₁)": {"mean_static_permittivity": {"r²SCAN+rVV10": 22.0, "r²SCAN": 22.9, "PBEsol": 23.4, "LDA": 22.1, "HSE06": 22.4}, "static_permittivity_11_22_33": {"r²SCAN+rVV10": [19.1, 23.0, 24.0], "r²SCAN": [19.6, 23.9, 25.2], "PBEsol": [20.3, 24.8, 25.2], "LDA": [19.3, 23.5, 23.4], "HSE06": [18.9, 22.9, 25.3]}, "mean_optical_permittivity": {"r²SCAN+rVV10": 4.72, "r²SCAN": 4.69, "PBEsol": 5.12, "LDA": 5.14, "HSE06": 4.39}, "e33_C_per_m2": {"r²SCAN+rVV10": -1.2, "r²SCAN": -1.18, "PBEsol": -1.17, "LDA": -1.25, "HSE06": -1.43}, "e31_C_per_m2": {"r²SCAN+rVV10": -1.45, "r²SCAN": -1.91, "PBEsol": -1.46, "LDA": -1.04, "HSE06": -2.34}, "e32_C_per_m2": {"r²SCAN+rVV10": -1.31, "r²SCAN": -1.42, "PBEsol": -1.29, "LDA": -1.2, "HSE06": -1.59}, "e15_C_per_m2": {"r²SCAN+rVV10": -0.16, "r²SCAN": -0.24, "PBEsol": -0.16, "LDA": -0.07, "HSE06": -0.31}, "e24_C_per_m2": {"r²SCAN+rVV10": 0.67, "r²SCAN": 0.65, "PBEsol": 0.71, "LDA": 0.75, "HSE06": 0.53}, "d33_pm_per_V": {"r²SCAN+rVV10": -1.7, "r²SCAN": -1.3, "PBEsol": -1.6, "LDA": -2.2, "HSE06": -1.7}, "d31_pm_per_V": {"r²SCAN+rVV10": -2.5, "r²SCAN": -4.4, "PBEsol": -2.7, "LDA": -1.1, "HSE06": -6.4}, "d32_pm_per_V": {"r²SCAN+rVV10": -1.8, "r²SCAN": -1.7, "PBEsol": -1.8, "LDA": -1.8, "HSE06": -1.6}, "d15_pm_per_V": {"r²SCAN+rVV10": -1.9, "r²SCAN": -3.2, "PBEsol": -2.0, "LDA": -0.8, "HSE06": -4.7}, "d24_pm_per_V": {"r²SCAN+rVV10": 7.6, "r²SCAN": 7.5, "PBEsol": 8.7, "LDA": 8.8, "HSE06": 5.9}, "d33f_pm_per_V": {"r²SCAN+rVV10": -3.02, "r²SCAN": -2.97, "PBEsol": -3.06, "LDA": -3.15, "HSE06": -3.68}, "C11_C22_C33_GPa": {"r²SCAN+rVV10": [386, 399, 400], "r²SCAN": [358, 394, 399], "PBEsol": [368, 380, 383], "LDA": [406, 401, 399], "HSE06": [330, 395, 399]}, "C23_C13_C12_GPa": {"r²SCAN+rVV10": [134, 120, 153], "r²SCAN": [130, 108, 139], "PBEsol": [130, 118, 147], "LDA": [141, 136, 167], "HSE06": [124, 93, 125]}, "C44_C55_C66_GPa": {"r²SCAN+rVV10": [88, 85, 125], "r²SCAN": [86, 78, 120], "PBEsol": [82, 79, 117], "LDA": [86, 88, 126], "HSE06": [88, 72, 119]}, "Hill_bulk_and_shear_moduli_GPa": {"r²SCAN+rVV10": [222, 109], "r²SCAN": [211, 106], "PBEsol": [213, 102], "LDA": [233, 109], "HSE06": [198, 104]}, "gap_eV": {"r²SCAN+rVV10": 3.05, "r²SCAN": 3.03, "PBEsol": 2.68, "LDA": 2.7, "HSE06": 4.42}, "lattice_constants_A": {"r²SCAN+rVV10": [5.231, 5.04, 5.069], "r²SCAN": [5.246, 5.052, 5.084], "PBEsol": [5.227, 5.038, 5.067], "LDA": [5.18, 4.998, 5.023], "HSE06": [5.246, 5.055, 5.085]}, "what_explains_them_in_r²SCAN+rVV10": {"volume_per_cation_site_A3": 33.41, "density_g_per_cm3": 9.957, "by_element": {"Y": {"coordination": 6.8, "bond_A": 2.266, "bader_charge_e": 2.25, "mean_born_charge_e": 4.01, "shift_against_O_pm_per_MV_per_cm": 0.89, "shift_against_O_pm_per_percent_of_strain": -1.37}, "Hf": {"coordination": 6.7, "bond_A": 2.129, "bader_charge_e": 2.73, "mean_born_charge_e": 5.19, "shift_against_O_pm_per_MV_per_cm": 0.75, "shift_against_O_pm_per_percent_of_strain": -0.87}, "Ti": {"coordination": 5.7, "bond_A": 1.987, "bader_charge_e": 2.32, "mean_born_charge_e": 4.82, "shift_against_O_pm_per_MV_per_cm": 1.71, "shift_against_O_pm_per_percent_of_strain": -1.43}, "O": {"coordination": 3.4, "bond_A": 2.128, "bader_charge_e": -1.36, "mean_born_charge_e": -2.59}}, "largest_shear_stress_that_the_held_shape_leaves_GPa": 1.5, "anions'_mean_polar_shift_A": 0.266, "vacancies'_and_guest_anions'_sites": [{"what": "anion vacancy", "bonded_sites": ["Hf", "Hf", "Ti"], "nearest_dopant_A": 2.0}], "effective_polar_frequency_per_cm": 299, "ions'_part_of_the_permittivity_33": {"linear": 19.3, "between fields of ±1 MV/cm": 19.3}, "with_the_ions_clamped": {"e33_C_per_m2": 0.57, "C33_GPa": 447}, "ions'_part_of_e33_C_per_m2": {"linear": -1.78, "between strains of ±0.5%": -1.78}}}, "tetragonal (P4₂/nmc)": {"mean_static_permittivity": {"r²SCAN+rVV10": 38.4, "r²SCAN": 44.5, "PBEsol": 41.4, "LDA": 37.6, "HSE06": 39.4}, "static_permittivity's_principal_values": {"r²SCAN+rVV10": [20.6, 45.5, 49.0], "r²SCAN": [20.4, 52.2, 61.0], "PBEsol": [22.2, 49.8, 52.1], "LDA": [22.5, 42.3, 47.9], "HSE06": [20.2, 44.9, 53.2]}, "mean_optical_permittivity": {"r²SCAN+rVV10": 4.74, "r²SCAN": 4.71, "PBEsol": 5.15, "LDA": 5.19, "HSE06": 4.42}, "Hill_bulk_and_shear_moduli_GPa": {"r²SCAN+rVV10": [201, 60]}, "gap_eV": {"r²SCAN+rVV10": 4.07, "r²SCAN": 4.1, "PBEsol": 3.63, "LDA": 3.6, "HSE06": 5.48}, "lattice_constants_A": {"r²SCAN+rVV10": [5.073, 5.142, 5.072], "r²SCAN": [5.082, 5.168, 5.086], "PBEsol": [5.069, 5.135, 5.072], "LDA": [5.028, 5.075, 5.028], "HSE06": [5.082, 5.17, 5.086]}, "share_of_Hf_and_Zr_with_eight_bonds_of_those_that_vacancies_allow": {"r²SCAN+rVV10": 0.83, "r²SCAN": 0.83, "PBEsol": 0.87, "LDA": 0.91, "HSE06": 0.71}, "what_explains_them_in_r²SCAN+rVV10": {"volume_per_cation_site_A3": 33.08, "density_g_per_cm3": 10.055, "by_element": {"Y": {"coordination": 7.7, "bond_A": 2.316, "bader_charge_e": 2.26, "mean_born_charge_e": 3.99, "shift_against_O_pm_per_MV_per_cm": 0.95}, "Hf": {"coordination": 6.7, "bond_A": 2.137, "bader_charge_e": 2.74, "mean_born_charge_e": 5.24, "shift_against_O_pm_per_MV_per_cm": 1.8}, "Ti": {"coordination": 4.4, "bond_A": 1.887, "bader_charge_e": 2.32, "mean_born_charge_e": 4.86, "shift_against_O_pm_per_MV_per_cm": 1.09}, "O": {"coordination": 3.3, "bond_A": 2.136, "bader_charge_e": -1.37, "mean_born_charge_e": -2.61}}, "largest_shear_stress_that_the_held_shape_leaves_GPa": 1.0, "anions'_mean_tetragonal_shift_along_a_b_c_A": [0.08, 0.23, 0.08], "vacancies'_and_guest_anions'_sites": [{"what": "anion vacancy", "bonded_sites": ["Hf", "Hf", "Hf", "Hf"], "nearest_dopant_A": 4.0}], "effective_polar_frequency_per_cm": 215, "ions'_part_of_the_permittivity_33": {"linear": 41.2, "between fields of ±1 MV/cm": 42.4}}}, "monoclinic (P2₁/c)": {"mean_static_permittivity": {"r²SCAN+rVV10": 17.4, "r²SCAN": 17.8, "PBEsol": 18.3, "LDA": 17.5, "HSE06": 17.1}, "static_permittivity's_principal_values": {"r²SCAN+rVV10": [14.8, 17.9, 19.4], "r²SCAN": [15.3, 18.2, 19.8], "PBEsol": [15.7, 18.7, 20.6], "LDA": [14.9, 17.9, 19.7], "HSE06": [15.0, 17.5, 18.9]}, "mean_optical_permittivity": {"r²SCAN+rVV10": 4.56, "r²SCAN": 4.52, "PBEsol": 4.93, "LDA": 4.96, "HSE06": 4.23}, "Hill_bulk_and_shear_moduli_GPa": {"r²SCAN+rVV10": [190, 98]}, "gap_eV": {"r²SCAN+rVV10": 3.04, "r²SCAN": 3.03, "PBEsol": 2.67, "LDA": 2.68, "HSE06": 4.38}, "lattice_constants_A": {"r²SCAN+rVV10": [5.27, 5.119, 5.187], "r²SCAN": [5.3, 5.141, 5.188], "PBEsol": [5.278, 5.123, 5.18], "LDA": [5.222, 5.075, 5.144], "HSE06": [5.306, 5.152, 5.182]}, "what_explains_them_in_r²SCAN+rVV10": {"angles_deg": [90.0, 90.0, 99.2], "volume_per_cation_site_A3": 34.53, "density_g_per_cm3": 9.634, "by_element": {"Y": {"coordination": 6.7, "bond_A": 2.254, "bader_charge_e": 2.24, "mean_born_charge_e": 3.95, "shift_against_O_pm_per_MV_per_cm": 0.46}, "Hf": {"coordination": 6.6, "bond_A": 2.124, "bader_charge_e": 2.72, "mean_born_charge_e": 5.12, "shift_against_O_pm_per_MV_per_cm": 0.51}, "Ti": {"coordination": 5.4, "bond_A": 1.969, "bader_charge_e": 2.31, "mean_born_charge_e": 4.61, "shift_against_O_pm_per_MV_per_cm": 0.47}, "O": {"coordination": 3.4, "bond_A": 2.124, "bader_charge_e": -1.36, "mean_born_charge_e": -2.55}}, "largest_shear_stress_that_the_held_shape_leaves_GPa": 1.5, "vacancies'_and_guest_anions'_sites": [{"what": "anion vacancy", "bonded_sites": ["Hf", "Hf", "Ti"], "nearest_dopant_A": 2.1}], "effective_polar_frequency_per_cm": 342, "ions'_part_of_the_permittivity_33": {"linear": 13.3, "between fields of ±1 MV/cm": 13.3}}}}, "changes": {"from": "HfO2, stress-free", "the polar phase's mean static permittivity": {"r²SCAN+rVV10": 1.1, "r²SCAN": 1.3, "PBEsol": 1.1, "LDA": 1.0, "HSE06": 1.6, "methods_agree_on_the_sign": "yes"}, "the polar phase's e33, in C/m²": {"r²SCAN+rVV10": 0.2, "r²SCAN": 0.09, "PBEsol": 0.17, "LDA": 0.22, "HSE06": -0.13, "methods_agree_on_the_sign": "no"}, "the polar phase's d33 with its plane clamped, in pm/V": {"r²SCAN+rVV10": 0.4, "r²SCAN": 0.13, "PBEsol": 0.36, "LDA": 0.49, "HSE06": -0.57, "methods_agree_on_the_sign": "no"}, "the tetragonal phase's mean static permittivity": {"r²SCAN+rVV10": -41.2, "r²SCAN": -77.6, "PBEsol": -44.0, "LDA": -18.6, "HSE06": -41.9, "methods_agree_on_the_sign": "yes"}, "the monoclinic phase's mean static permittivity": {"r²SCAN+rVV10": 0.1, "r²SCAN": 0.2, "PBEsol": 0.1, "LDA": 0.0, "HSE06": 0.1, "methods_agree_on_the_sign": "too close to tell"}}, "r²SCAN+rVV10_structure_of_the_polar_phase": {"cell_A": [[10.461, 0.0, 0.0], [0.0, 10.079, 0.0], [0.0, 0.0, 10.139]], "fractional_positions": {"Y": "0.9874 0.9953 0.9992; 0.4925 0.4969 0.5000", "Hf": "0.9827 0.9909 0.5022; 0.0116 0.7541 0.7511; 0.0158 0.7585 0.2524; 0.9799 0.4917 0.9990; 0.9853 0.4920 0.4983; 0.0217 0.2541 0.7504; 0.0181 0.2598 0.2507; 0.7644 0.9889 0.7491; 0.7674 0.9921 0.2553; 0.7398 0.7673 0.0171; 0.7334 0.7568 0.5057; 0.7648 0.4899 0.2519; 0.7322 0.2585 0.0009; 0.7340 0.2529 0.4940; 0.4814 0.9936 0.9970; 0.4827 0.9964 0.4971; 0.4981 0.7680 0.7440; 0.5137 0.7613 0.2487; 0.4861 0.4934 0.0012; 0.5181 0.2605 0.7502; 0.5138 0.2593 0.2490; 0.2603 0.9929 0.7483; 0.2652 0.9916 0.2489; 0.2305 0.7562 0.9986; 0.2299 0.7592 0.4991; 0.2691 0.4897 0.7508; 0.2669 0.4922 0.2503; 0.2336 0.2641 0.0046; 0.2363 0.2611 0.4994", "Ti": "0.7829 0.4609 0.7354", "O": "0.8580 0.8463 0.8735; 0.8787 0.8511 0.6266; 0.8677 0.8545 0.3795; 0.8766 0.8515 0.1341; 0.9044 0.5877 0.8181; 0.8173 0.5800 0.5758; 0.9304 0.5904 0.3223; 0.8139 0.5911 0.0724; 0.8695 0.3473 0.8690; 0.8869 0.3504 0.6252; 0.8683 0.3547 0.3753; 0.8823 0.3585 0.1235; 0.9303 0.0871 0.8026; 0.8121 0.0843 0.5659; 0.9331 0.0915 0.3229; 0.8101 0.0961 0.0790; 0.6154 0.8663 0.8754; 0.6265 0.9023 0.6255; 0.6162 0.8895 0.3783; 0.6316 0.9017 0.1271; 0.5871 0.6598 0.6058; 0.6771 0.6535 0.3323; 0.5724 0.6612 0.0697; 0.6279 0.4077 0.8689; 0.6482 0.3833 0.6296; 0.6231 0.3868 0.3690; 0.6317 0.3946 0.1231; 0.6790 0.1534 0.8261; 0.5627 0.1643 0.5678; 0.6778 0.1545 0.3213; 0.5611 0.1642 0.0652; 0.3584 0.8593 0.8734; 0.3780 0.8609 0.6208; 0.3646 0.8552 0.3734; 0.3854 0.8559 0.1212; 0.4379 0.5963 0.8263; 0.3169 0.6026 0.5836; 0.4285 0.5957 0.3101; 0.3166 0.5897 0.0671; 0.3730 0.3565 0.8769; 0.3805 0.3515 0.6297; 0.3658 0.3531 0.3715; 0.3816 0.3569 0.1249; 0.4349 0.0863 0.8143; 0.3132 0.0895 0.5670; 0.4338 0.0883 0.3168; 0.3163 0.0895 0.0676; 0.1175 0.8855 0.8678; 0.1282 0.8931 0.6241; 0.1147 0.8966 0.3750; 0.1386 0.8861 0.1291; 0.1721 0.6495 0.8232; 0.0626 0.6603 0.5706; 0.1791 0.6577 0.3242; 0.0603 0.6611 0.0681; 0.1172 0.3939 0.8762; 0.1342 0.3966 0.6258; 0.1179 0.3948 0.3757; 0.1313 0.4041 0.1259; 0.1830 0.1581 0.8262; 0.0673 0.1610 0.5694; 0.1840 0.1602 0.3196; 0.0716 0.1729 0.0760"}}, "notes_on_the_results": {"doubts": ["In HSE06 the tetragonal cell has distorted with the cell's own period, and only 71% of the Hf and Zr that could have eight bonds keep them. That can halve its permittivity. The other methods are in a less distorted form."]}, "run_times": ["one phase's search with PET-MAD, and its r²SCAN+rVV10 relaxations in our DFT code, 6 runs (95 atoms): 644 to 4,091 s each on 8 vCPUs (AMD EPYC, AMD EPYC 9755, Intel Xeon).", "r²SCAN+rVV10 relaxations and responses to fields and strains, for 3 phases, in our DFT code (95 atoms): 3,770 s on 16 vCPUs (AMD EPYC).", "the phases relaxed again in r²SCAN, in our DFT code, with steps from PET-MAD (95 atoms): 162 s on 8 vCPUs (AMD EPYC).", "r²SCAN relaxations and responses to fields and strains, for 3 phases, in our DFT code (95 atoms): 6,888 s on 16 vCPUs (AMD EPYC).", "the phases relaxed again in PBEsol, in our DFT code, with steps from PET-MAD (95 atoms): 178 s on 8 vCPUs (Intel Xeon).", "PBEsol relaxations and responses to fields and strains, for 3 phases, in our DFT code (95 atoms): 2,438 s on 16 vCPUs (AMD EPYC 9755).", "the phases relaxed again in LDA, in our DFT code, with steps from PET-MAD (95 atoms): 247 s on 8 vCPUs (Intel Xeon).", "LDA relaxations and responses to fields and strains, for 3 phases, in our DFT code (95 atoms): 3,056 s on 16 vCPUs (AMD EPYC 9755).", "HSE06 relaxations and responses to fields and strains, for 3 phases, in our DFT code (95 atoms): 559 s on one H100."]}